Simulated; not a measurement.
{"formula": "Hf2N2Te", "space_group": "Immm", "property": "spin–orbit splittings at the band edges", "method": {"name": "r²SCAN with spin–orbit coupling", "program": "dft", "known_error": "In our tests on 11 semiconductors with no atom heavier than tellurium, r²SCAN's split-off energies were typically 5% under the measured ones (in Carrier and Wei, arXiv:cond-mat/0403409), while its gaps are usually too narrow, and its spin splittings have had only one test against measurement (Sakano et al., arXiv:1205.3005)."}, "notes": ["The bands, and so the gap, were made self-consistent with spin–orbit coupling, with no atom moved.", "The crystal has an inversion, which with time reversal keeps every level twofold, so no band's spins are split.", "Coordinates of k are in the reciprocal axes of the conventional cell."], "caution": "The crystal's structure or ground state is in some doubt; see the notes after the results.", "structure": {"cell": {"a": 3.692, "b": 4.112, "c": 12.599}, "sites": [["Hf", "4i", 0, 0, 0.1839], ["N", "4j", 0.5, 0, 0.27], ["Te", "2b", 0, 0.5, 0.5]], "relaxed_in": "r²SCAN", "starting_structure": "a calculated one from the Alexandria database"}, "values": {"r²SCAN_gap_without_the_coupling_eV": 1.11, "r²SCAN_gap_with_the_coupling_eV": 1.12, "valence_top_at": "near k = (0.48, 0, 0.02)", "conduction_bottom_at": "Γ", "valence_spin_splitting_meV": 0, "valence_spin_splitting_coefficient_α_eV_Å": 0, "conduction_spin_splitting_meV": 0, "conduction_spin_splitting_coefficient_α_eV_Å": 0}, "ground_state": {"method": "r²SCAN", "program": "dft", "energy_above_hull_meV_per_atom": 0, "magnetic_order": "none"}, "notes_on_the_results": {"notes": ["Without the coupling, neither edge is a threefold level that lies clear of the other bands, so no split-off energy is given.", "The remaining notes are on the crystal's structure and ground state.", "Without spin–orbit coupling, a narrow gap in r²SCAN of a compound of Sb, Te, Hg or Tl can be too wide as well as too narrow."]}, "run_times": {"this_property": ["r²SCAN+SOC single point with band energies (5 atoms, 120 k-points, with a search for the band edges over many further k-points): 8 s on 16 vCPUs (AMD EPYC)."]}}